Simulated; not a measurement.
{"guest": "B", "face": "C49-TiSi₂(021)", "about": "B on the face and between the atoms under it. That bears on whether it gathers at the face of a growing film of TiSi2, or is buried in it. The face was cut from the crystal with a = 3.54, b = 13.59, c = 3.57 Å, with Si outermost. By rev-vdW-DF2's static energies this ending would take up more Si even at the film's Si-poor limit, so the real face would probably be partly covered.", "coverage": "1 B atom in the cell, or 1.2 on each nm²", "method": "Plane-wave PAW DFT in VASP 6.6.1, with its usual datasets at 450 eV. rev-vdW-DF2 made the structures, from the proposals of the learned potential PET-MAD. RPBE, BEEF-vdW and r²SCAN+rVV10 are single points on those, with all lengths scaled to each one's own lattice. The face is an ideal one, in a small cell with no other defect, and energies are electronic unless they say otherwise. The slab is Ti24Si48, 11.8 Å thick with its lowest 24 atoms held, in a cell of 0.81 nm² by 25.3 Å. Its k-mesh is 2×2 shifted for structures and 4×4 shifted for energies, which are extrapolated from a Gaussian smearing of 0.2 eV, and have a dipole correction. The slab's runs have no spin, and each state was tested for a magnet from one start in rev-vdW-DF2. Against rev-vdW-DF2's, lengths are +0.8% in RPBE, -0.1% in BEEF-vdW, -0.4% in r²SCAN+rVV10. A depth is measured from the surface that a ball of radius 4 Å traces as it rolls over the film's nuclei. An atom is on the face where that is negative, shallow down to 2.37 Å, and deep from there to 4.73 Å.", "search": "PET-MAD relaxed 224 starts of the atom, on the face and under it, and found 24 minima that leave the other atoms on their sites. DFT relaxed the lowest few of each zone. A zone's state is the lowest that ended there. Any structure in which whole planes of the film had slid was set aside, even if lower, since these values are for the unfaulted film. PET-MAD then tried 50 bands between near minima, and 48 pushes of the atom. A top is the highest saddle that DFT converged on the lowest route that was found between two states, and was followed down on both sides. A route may begin at any site on the face whose depth is less than −0.8 Å, since moves along the face are taken to be easier. A lower state or route may exist, and a hop this near the face needn't have the bulk's barrier. Last, as a test, each buried state with a film atom over 0.6 Å off its clean site was shaken at random, by about 0.08 Å an atom, and relaxed again. One such shake can miss an unstable state.", "known_errors": ["Our check against measurements, mostly quoted ones, had only lone atoms in pure metals, with no halogen and only two on a lattice site. It added the interstitials' zero-point energies. For the deepest H's energy against the enthalpy of solution in the bulk, in 14 cases (H), rev-vdW-DF2 was off by a mean 0.11 eV (24% of their mean size), and by 21% in the changes between them, which met our mark. The first figure is 42% in RPBE, 52% in BEEF-vdW and 23% in r²SCAN+rVV10. For the face's state against the deepest, beside the enthalpy of segregation, in 15 cases (C, S, Si and H), rev-vdW-DF2 was off by a mean 0.29 eV (23% of their mean size), and by 56% in the changes between them, which missed our mark. The first figure is 25% in RPBE, 25% in BEEF-vdW and 30% in r²SCAN+rVV10. Those on a lattice site were off by 0.70 eV (50%) and 0.75 eV (79%), against measurements that we had marked beforehand as weak.", "For the barriers against measured ones, most of which are of diffusion in the bulk and were set beside the inner hop's, in 15 cases (C, H, N and O), rev-vdW-DF2 was off by a mean 0.24 eV (18% of their mean size), and by 34% in the changes between them, which missed our mark. The first figure is 17% in RPBE, 19% in BEEF-vdW and 19% in r²SCAN+rVV10.", "In random samples, the differences between a case's states and tops moved by a mean 0.01 eV (1% of their mean size) and at most 0.10 eV, in 174 cases, with two more k-points each way in rev-vdW-DF2. Lone atoms' formation energies then moved by a mean 0.01 eV (1% of their mean size) and at most 0.14 eV, in 171 cases. The Bader charges' grid wasn't tested.", "Our DFT code, a second code with its own datasets, differed on the energies between states and tops by a mean 0.02 eV (1% of their mean size) and at most 0.14 eV, in 122 cases, and in r²SCAN+rVV10 by a mean 0.02 eV (1% of their mean size) and at most 0.15 eV, in 122 cases. It didn't repeat the formation energies.", "On lattice sites, a larger slab moved those differences in rev-vdW-DF2 by a mean 0.11 eV (13% of their mean size) and at most 0.53 eV, in 18 cases, and the formation energies by a mean 0.09 eV (5% of their mean size) and at most 0.59 eV, in 20 cases.", "Between the atoms, a larger slab moved those differences in rev-vdW-DF2 by a mean 0.08 eV (4% of their mean size) and at most 0.37 eV, in 9 cases, and the formation energies by a mean 0.05 eV (4% of their mean size) and at most 0.20 eV, in 9 cases.", "With three times the starts, on the same potential, 1 of 119 states and 1 of 15 tops were new or over 0.05 eV lower."], "states": {"on the face": {"formation_energy_eV": {"from": "BH3 less 3/2 H2, in the gas", "rev-vdW-DF2": -0.78, "RPBE": -0.54, "BEEF-vdW": -0.61, "r²SCAN+rVV10": -0.79, "range": "0.25 eV, 37% of their mean size", "signs": "agree"}, "in_rev-vdW-DF2": {"depth_Å": -0.69, "height_over_the_clean_face's_outermost_atoms_Å": 0.24, "nearest_neighbours_Å": {"Si": [1.88, 1.9], "Ti": [2.33, 2.33]}, "bader_charge_e": -1.66, "largest_move_of_a_film_atom_Å": 0.21, "strain_energy_of_the_film_without_its_guests_on_the_structures_mesh_eV": 0.22, "wavenumbers_cm-1": "320 353 880", "it_and_its_neighbours_Å": "B 0.00 0.00 0.24; Si 1.51 -1.04 -0.16; Si -1.56 1.08 0.17; Ti -1.17 -1.33 -1.27; Ti 0.82 1.57 -1.27"}}, "shallow": {"formation_energy_eV": {"from": "BH3 less 3/2 H2, in the gas", "rev-vdW-DF2": 0.39, "RPBE": 0.65, "BEEF-vdW": 0.64, "r²SCAN+rVV10": 0.54, "range": "0.26 eV, 47% of their mean size", "signs": "agree"}, "energy_over_that_on_the_face_eV": {"rev-vdW-DF2": 1.16, "RPBE": 1.19, "BEEF-vdW": 1.25, "r²SCAN+rVV10": 1.33, "range": "0.17 eV, 14% of their mean size", "signs": "agree"}, "in_rev-vdW-DF2": {"depth_Å": 1.88, "height_over_the_clean_face's_outermost_atoms_Å": -2.7, "nearest_neighbours_Å": {"Si": [1.95, 1.95, 2.05], "Ti": [2.11, 2.13]}, "bader_charge_e": -1.87, "largest_move_of_a_film_atom_Å": 0.55, "strain_energy_of_the_film_without_its_guests_on_the_structures_mesh_eV": 1.01, "wavenumbers_cm-1": "495 663 774", "it_and_its_neighbours_Å": "B 0.00 0.00 -2.70; Si -1.35 -1.35 -3.07; Si 0.79 1.74 -3.07; Si 1.48 -1.02 -1.70; Ti -0.70 0.48 -0.77; Ti 0.86 -0.59 -4.55"}}, "deep": {"formation_energy_eV": {"from": "BH3 less 3/2 H2, in the gas", "rev-vdW-DF2": 0.25, "RPBE": 0.47, "BEEF-vdW": 0.41, "r²SCAN+rVV10": 0.33, "range": "0.22 eV, 60% of their mean size", "signs": "agree"}, "energy_over_that_on_the_face_eV": {"rev-vdW-DF2": 1.03, "RPBE": 1.01, "BEEF-vdW": 1.02, "r²SCAN+rVV10": 1.12, "range": "0.11 eV, 11% of their mean size", "signs": "agree"}, "in_rev-vdW-DF2": {"depth_Å": 2.83, "height_over_the_clean_face's_outermost_atoms_Å": -3.4, "nearest_neighbours_Å": {"Si": [1.98, 2.04, 2.05]}, "bader_charge_e": -1.73, "largest_move_of_a_film_atom_Å": 1.35, "strain_energy_of_the_film_without_its_guests_on_the_structures_mesh_eV": 2.17, "wavenumbers_cm-1": "328 550 649", "it_and_its_neighbours_Å": "B 0.00 0.00 -3.40; Si 1.43 -0.99 -2.45; Si -1.43 0.99 -2.34; Si -0.10 0.07 -5.45"}}}, "barriers": {"rates": "By transition-state theory for one atom, at kT/h over the highest in free energy of the top and the two states, with no tunnelling or count of equivalent paths. Only that atom vibrates, harmonically and as in rev-vdW-DF2, with modes under 50 cm⁻¹ raised to that. At a top it has the two modes across its own motion.", "°C": [200, 300, 400], "from the face to the shallow state": {"route": "PET-MAD's route has 4 saddles, of which DFT tried the highest 4.", "inward": {"barrier_eV": {"rev-vdW-DF2": 1.43, "RPBE": 1.42, "BEEF-vdW": 1.46, "r²SCAN+rVV10": 1.57, "range": "0.15 eV, 10% of their mean size"}, "rev-vdW-DF2_zero_point_change_to_the_top_eV": -0.04, "rev-vdW-DF2_prefactor_at_300_°C_per_s": "7.5e+12", "log10_rate_constant_per_s": {"rev-vdW-DF2": [-2.0, 0.7, 2.5], "RPBE": [-1.8, 0.8, 2.6], "BEEF-vdW": [-2.3, 0.4, 2.3], "r²SCAN+rVV10": [-3.5, -0.6, 1.5], "range": [1.7, 1.4, 1.1]}}, "outward": {"no_single_barrier_or_rate": "In rev-vdW-DF2 on the structures' mesh, the route passes a minimum 0.55 eV under this state, at a depth of 1.7 Å, from which it has to climb 0.84 eV. That minimum would hold the atom, and the top's height wouldn't give the time that this way takes.", "top_over_this_state_eV": {"rev-vdW-DF2": 0.26, "RPBE": 0.22, "BEEF-vdW": 0.21, "r²SCAN+rVV10": 0.24, "range": "0.05 eV, 22% of their mean size"}}, "top_in_rev-vdW-DF2": {"depth_Å": 1.62, "height_over_the_clean_face's_outermost_atoms_Å": -2.24, "nearest_neighbours_Å": {"Si": [2.07, 2.07, 2.1, 2.28, 2.41], "Ti": [2.51]}, "bader_charge_e": -1.32, "largest_move_of_a_film_atom_Å": 1.02, "strain_energy_of_the_film_without_its_guests_on_the_structures_mesh_eV": 1.14, "wavenumbers_cm-1": "425 475", "it_and_its_neighbours_Å": "B 0.00 0.00 -2.24; Si 0.97 -1.26 -3.57; Si 1.25 0.83 -0.82; Si -1.77 0.61 -3.21; Si -0.61 -0.47 -0.10; Si -0.84 -2.23 -1.87; Ti -0.93 2.14 -1.32"}, "minima_on_its_two_sides_in_rev-vdW-DF2": {"outer": {"is": "shallow", "depth_Å": 1.92, "eV_against_the_top_on_the_structures_mesh": -0.2}, "inner": {"is": "with one of the film's atoms moved by over 1.5 Å", "depth_Å": 1.73, "eV_against_the_top_on_the_structures_mesh": -0.84}}}, "from the shallow state to the deep state": {"route": "PET-MAD's route has 7 saddles, of which DFT tried the highest 2. DFT tried the tops of 2 routes.", "inward": {"no_single_barrier_or_rate": "In rev-vdW-DF2 on the structures' mesh, the route passes a minimum 1.17 eV under this state, at a depth of -0.7 Å, from which it has to climb 2.22 eV. That minimum would hold the atom, and the top's height wouldn't give the time that this way takes.", "top_over_this_state_eV": {"rev-vdW-DF2": 1.08, "RPBE": 0.97, "BEEF-vdW": 0.97, "r²SCAN+rVV10": 1.12, "range": "0.15 eV, 14% of their mean size"}}, "outward": {"no_single_barrier_or_rate": "In rev-vdW-DF2 on the structures' mesh, the route passes a minimum 1.08 eV under this state, at a depth of -0.7 Å, from which it has to climb 1.46 eV. That minimum would hold the atom, and the top's height wouldn't give the time that this way takes.", "top_over_this_state_eV": {"rev-vdW-DF2": 1.21, "RPBE": 1.16, "BEEF-vdW": 1.2, "r²SCAN+rVV10": 1.33, "range": "0.17 eV, 14% of their mean size"}}, "top_in_rev-vdW-DF2": {"depth_Å": 2.04, "height_over_the_clean_face's_outermost_atoms_Å": -2.75, "nearest_neighbours_Å": {"Si": [1.91, 1.93], "Ti": [2.3, 2.3, 2.39, 2.39]}, "bader_charge_e": -1.73, "largest_move_of_a_film_atom_Å": 0.89, "strain_energy_of_the_film_without_its_guests_on_the_structures_mesh_eV": 2.39, "wavenumbers_cm-1": "436 824", "it_and_its_neighbours_Å": "B 0.00 0.00 -2.75; Si -1.57 1.08 -2.54; Si 1.59 -1.10 -2.80; Ti -0.41 -1.82 -1.40; Ti 1.56 1.03 -1.40; Ti -1.67 -0.95 -4.16; Ti 0.30 1.90 -4.16"}, "minima_on_its_two_sides_in_rev-vdW-DF2": {"outer": {"is": "with one of the film's atoms moved by over 1.5 Å", "depth_Å": 1.76, "eV_against_the_top_on_the_structures_mesh": -0.78}, "inner": {"is": "deep", "depth_Å": 2.83, "eV_against_the_top_on_the_structures_mesh": -1.14}}}}, "doubts": ["Some of these results are doubtful; see the notes after them."], "notes_on_the_results": {"doubts": ["The shallow state isn't the lowest that was found. A structure with one of the film's atoms moved by over 1.5 Å lies 0.55 eV lower, in rev-vdW-DF2 on the structures' mesh, and such structures weren't sought for themselves.", "The deep state has one of the film's atoms 1.3 Å off its site, so its energy includes that rearrangement."]}, "run_times": ["rev-vdW-DF2 single points on a crystal at several volumes in VASP (6 atoms): 1,139 s on 16 vCPUs (AMD EPYC).", "RPBE single points on a crystal at several volumes in VASP (6 atoms): 303 s on 16 vCPUs (Intel Xeon).", "BEEF-vdW single points on a crystal at several volumes in VASP (6 atoms): 1,017 s on 16 vCPUs (AMD EPYC).", "r²SCAN+rVV10 single points on a crystal at several volumes in VASP (6 atoms): 1,072 s on 16 vCPUs (AMD EPYC).", "a search with the learned potential PET-MAD, 6 runs (72 to 73 atoms): 24 to 2,021 s each on 16 vCPUs (AMD EPYC, Intel Xeon).", "rev-vdW-DF2 relaxation of a slab in VASP, with the learned potential PET-MAD choosing the steps, 14 runs (72 to 73 atoms): 470 to 1,042 s each on 16 vCPUs (AMD EPYC, Intel Xeon).", "rev-vdW-DF2 single point on a slab in VASP, with Bader's charges by critic2, 7 runs (72 to 73 atoms): 879 to 1,819 s each on 16 vCPUs (AMD EPYC, Intel Xeon).", "RPBE, BEEF-vdW and r²SCAN+rVV10 single points on a slab in VASP, 6 runs (72 to 73 atoms): 3,836 to 7,162 s each on 16 vCPUs (AMD EPYC, Intel Xeon).", "rev-vdW-DF2 test for spin in VASP (72 atoms): 1,034 s on 16 vCPUs (Intel Xeon).", "rev-vdW-DF2 test for spin, force constants of a guest, and single point without it in VASP, 5 runs (73 atoms): 1,457 to 2,415 s each on 16 vCPUs (AMD EPYC, Intel Xeon).", "rev-vdW-DF2 search for a saddle in VASP, with the learned potential PET-MAD choosing the steps, 8 runs (73 atoms): 695 to 1,377 s each on 16 vCPUs (AMD EPYC, Intel Xeon).", "rev-vdW-DF2 relaxations from a saddle's two sides in VASP, with the learned potential PET-MAD choosing the steps, 3 runs (73 atoms): 1,213 to 2,425 s each on 16 vCPUs (Intel Xeon).", "rev-vdW-DF2 band between two minima in VASP, with the learned potential PET-MAD choosing the steps (73 atoms): 5,300 s on 32 vCPUs (AMD EPYC).", "rev-vdW-DF2 relaxation of a molecule, and its single points in four functionals, in VASP, 2 runs (2 to 4 atoms): 132 to 462 s each on 16 vCPUs (AMD EPYC)."]}